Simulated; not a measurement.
{"material": "amorphous Zr₆₉Ti₁₆Cu₁₅", "family": "amorphous metals", "design": {"base": "Zr", "second": "Cu", "second_percent": 15, "third": "Ti", "third_percent": 16, "fourth": null, "fourth_percent": 0}, "nominal_atomic_percent": {"Cu": 15.0, "Ti": 16.0, "Zr": 69.0}, "method": "One cell of this glass, which learned potentials quenched from the melt and DFT then relaxed. One cell's values scatter about the glass's. So fast a quench leaves more disorder than a real glass has, and the composition may really crystallise or unmix. VASP then calculated the cells in r²SCAN at one k-point, without spin. A cell counts as relaxed if no force is over 0.15 eV/Å. For the moduli, our DFT code relaxed the atoms of this cell further, to a tolerance of 0.01 eV/Å, in r²SCAN at one k-point, at VASP's volume and with spin treated as in VASP. No atom moved by more than 0.07 Å. Our DFT code then relaxed the atoms again under each of six strains, at ±1%. A cell gives no moduli if an atom then moves by over 0.15 Å. One k-point is coarse for a metal, so a finer mesh could move the moduli either way. The moduli are Voigt's averages, an upper bound. Neighbours are counted within the mean of their solid-angle shells, and their means are over the atoms. The mean bond length averages each kind of bond's median. The formation energy is from the elements' crystals and molecules, whose runs had their own cutoff and k-meshes, with no correction.", "check_against_measurements": {"summary": "Against measurements on amorphous metals, this method's mean error, and its root-mean-square error in a change, were: density 3% high and 9% (31 cases); Young's modulus 9% low and 17% (58 cases, and 2 with no value). Over amorphous materials of all sorts, they were 1% high and 2% for 50 bond lengths, and 1% high and 13% for 53 coordination numbers. No formation energy or thermal conductivity was compared. Magnetisations were compared almost only for alloys rich in Fe, Co and Ni. The spins start parallel, so a dilute alloy can keep a moment here and really be no ferromagnet, as Co₄₅Y₅₅ did, with 0.12 T. Moduli for which DFT relaxed the atoms under strain, as here, weren't compared with measurements. In those that were, a learned potential proposed how the atoms shift, which relaxes them less fully, and so gives stiffer values. So this record's method is probably further below measured moduli, on average, than that comparison shows.", "properties": {"density": {"bar": "missed, with an error in a change of 9%, against a bar of 5.5% and 80% for predicting no change", "least_change_taken_as_resolved": "10%"}, "Young's modulus": {"bar": "unchecked", "least_change_taken_as_resolved": "22%"}}}, "atoms_in_the_cell": {"Cu": 14, "Ti": 16, "Zr": 67}, "density_g_per_cm3": 6.426, "youngs_modulus_gpa": 58.766, "mean_coordination": 11.938, "mean_bond_length_angstrom": 3.064, "formation_energy_ev_per_atom": 0.088, "bulk_modulus_gpa": 96.594, "shear_modulus_gpa": 21.009, "failures": [], "structure_from_the_learned_potential": {"cubic_cell_side_angstrom": 12.6, "positions_angstrom": {"Cu": [[10.584, 12.184, 10.596], [0.51, 1.332, 4.028], [9.892, 11.225, 8.371], [4.381, 7.364, 1.833], [4.243, 0.762, 11.067], [6.736, 4.064, 3.912], [12.11, 3.48, 2.938], [4.287, 0.993, 7.232], [1.339, 9.645, 1.115], [6.566, 0.476, 6.623], [8.856, 10.054, 3.51], [10.184, 2.573, 1.744], [12.261, 11.212, 8.875], [7.51, 6.599, 4.24]], "Ti": [[7.335, 11.678, 2.279], [4.899, 3.589, 2.061], [6.163, 7.829, 7.346], [10.369, 7.058, 4.958], [9.157, 7.662, 2.399], [8.39, 0.914, 8.741], [7.835, 4.229, 11.121], [8.697, 8.336, 8.318], [8.116, 8.732, 5.471], [0.494, 7.058, 9.899], [8.23, 11.242, 10.358], [3.932, 5.466, 3.926], [11.344, 4.577, 6.127], [3.905, 10.868, 10.223], [6.575, 8.916, 1.802], [5.771, 12.486, 8.996]], "Zr": [[6.126, 11.134, 12.369], [1.559, 5.218, 7.641], [12.513, 4.397, 0.124], [5.025, 0.909, 1.315], [2.284, 9.902, 5.189], [1.206, 4.527, 4.607], [3.721, 3.34, 6.068], [2.599, 5.103, 1.518], [9.426, 4.491, 3.697], [11.674, 9.301, 3.361], [11.168, 0.99, 8.193], [9.199, 0.397, 0.337], [2.164, 7.922, 3.081], [3.305, 7.167, 6.38], [12.044, 6.26, 2.707], [4.376, 10.232, 7.318], [12.514, 11.874, 5.865], [10.626, 12.135, 2.934], [1.147, 11.581, 2.88], [0.995, 2.208, 6.765], [11.893, 11.237, 0.195], [10.711, 9.211, 10.197], [9.563, 3.617, 8.567], [6.27, 2.934, 8.427], [4.548, 5.32, 8.897], [7.441, 6.139, 9.435], [8.233, 7.647, 12.065], [5.209, 8.193, 4.417], [1.221, 9.171, 7.929], [0.393, 7.458, 5.548], [7.409, 10.596, 7.6], [7.421, 2.947, 1.056], [10.514, 5.786, 10.679], [8.082, 2.632, 6.103], [3.371, 7.98, 9.64], [9.115, 10.139, 0.594], [2.428, 2.502, 12.481], [5.839, 5.294, 6.056], [10.328, 2.482, 11.248], [3.052, 0.085, 5.118], [2.163, 12.183, 8.184], [1.152, 9.917, 10.852], [3.144, 2.461, 9.258], [4.194, 10.746, 2.622], [5.184, 6.5, 11.836], [12.579, 3.644, 9.526], [9.2, 12.069, 5.699], [11.125, 6.709, 7.91], [6.957, 1.371, 11.129], [12.49, 1.399, 1.2], [5.053, 3.587, 11.593], [6.649, 5.885, 1.84], [8.33, 1.452, 3.482], [2.683, 2.206, 2.993], [10.866, 1.964, 5.086], [9.623, 5.11, 0.792], [5.529, 1.635, 4.282], [6.223, 11.103, 4.798], [8.571, 5.705, 6.609], [6.246, 9.04, 10.101], [10.843, 9.498, 6.599], [11.257, 8.01, 0.332], [1.489, 7.238, 0.038], [2.469, 12.053, 0.102], [3.891, 9.17, 12.499], [2.422, 5.037, 10.914], [0.597, 0.775, 10.678]]}}, "structure_relaxed_by_dft": {"cubic_cell_side_angstrom": 12.615, "positions_angstrom": {"Cu": [[10.579, 12.2, 10.553], [0.488, 1.412, 3.986], [9.871, 11.249, 8.395], [4.379, 7.542, 1.901], [4.027, 0.764, 10.825], [6.622, 4.014, 3.986], [11.873, 3.511, 2.998], [4.448, 1.044, 7.139], [1.159, 9.707, 1.109], [6.72, 0.422, 6.594], [8.823, 10.089, 3.475], [10.076, 2.368, 1.895], [12.294, 11.196, 8.844], [7.4, 6.539, 4.275]], "Ti": [[7.347, 11.691, 2.198], [4.893, 3.488, 2.028], [6.195, 7.811, 7.427], [10.39, 7.009, 5.011], [9.102, 7.655, 2.488], [8.429, 0.935, 8.908], [7.973, 3.992, 11.217], [8.732, 8.256, 8.282], [8.206, 8.591, 5.464], [0.582, 7.012, 9.761], [8.166, 11.275, 10.363], [3.997, 5.458, 3.915], [11.356, 4.526, 6.173], [3.949, 10.859, 10.137], [6.54, 8.87, 1.823], [5.831, 12.47, 8.916]], "Zr": [[6.07, 10.994, 12.372], [1.646, 5.192, 7.495], [0.11, 4.429, 0.256], [4.978, 0.734, 1.401], [2.158, 9.925, 5.15], [1.145, 4.604, 4.423], [3.638, 3.302, 5.873], [2.874, 5.228, 1.397], [9.288, 4.477, 3.81], [11.618, 9.312, 3.48], [11.227, 0.97, 8.219], [9.056, 0.423, 0.169], [2.056, 7.919, 3.02], [3.342, 7.219, 6.336], [11.901, 6.314, 2.693], [4.403, 10.327, 7.133], [12.53, 11.935, 5.856], [10.593, 12.176, 2.841], [1.127, 11.68, 2.851], [0.959, 2.257, 6.681], [11.885, 11.408, 0.116], [10.668, 9.147, 10.24], [9.657, 3.566, 8.644], [6.342, 2.971, 8.474], [4.636, 5.511, 8.922], [7.548, 6.123, 9.62], [8.35, 7.585, 12.153], [5.193, 8.271, 4.491], [1.373, 9.202, 7.876], [0.378, 7.414, 5.565], [7.405, 10.513, 7.556], [7.397, 2.851, 1.175], [10.731, 5.794, 10.933], [8.131, 2.608, 6.204], [3.347, 8.042, 9.729], [9.087, 10.159, 0.566], [2.594, 2.554, 12.456], [5.82, 5.279, 6.165], [10.542, 2.539, 11.353], [2.999, 0.134, 5.139], [2.263, 12.263, 8.185], [1.139, 9.992, 10.783], [3.228, 2.634, 9.102], [4.134, 10.671, 2.774], [5.159, 6.795, 11.948], [0.08, 3.75, 9.468], [9.3, 11.979, 5.749], [11.162, 6.606, 7.991], [6.616, 1.306, 11.181], [12.526, 1.5, 1.211], [5.141, 3.798, 11.496], [6.629, 5.779, 1.784], [8.276, 1.354, 3.593], [2.658, 2.246, 2.896], [10.845, 1.848, 5.133], [9.707, 4.873, 0.903], [5.509, 1.557, 4.316], [6.394, 11.064, 4.738], [8.578, 5.644, 6.728], [6.364, 9.01, 10.08], [10.97, 9.441, 6.818], [11.329, 8.201, 0.415], [1.462, 7.301, 12.517], [2.408, 12.201, 12.614], [3.606, 9.414, 12.612], [2.484, 5.07, 10.864], [0.65, 0.894, 10.642]]}}, "run_times": ["tight r²SCAN relaxation in our DFT code, 6 runs (97 to 103 atoms): 46 to 297 s each on 16 vCPUs (AMD EPYC, Intel Xeon).", "r²SCAN relaxations in our DFT code at a strain of each sign, 15 runs (97 to 103 atoms): 89 to 225 s each on 16 vCPUs (AMD EPYC, Intel Xeon)."]}